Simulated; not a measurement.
{"property": "capture of carriers at a defect's level", "host": "wurtzite GaN", "formula": "GaN", "space_group": "P6_3mc", "defect": "In on a site of Ga next to an interstitial Ga", "symbol": "In_Ga–Ga_i", "level": "(0/-1)", "series": ["Capture at the levels of In_Ga–Ga_i in wurtzite GaN", "Capture at the (0/-1) level of In_Ga in wurtzite GaN, alone and with a neighbouring defect", "Capture at the (0/-1) level of Ga_i in wurtzite GaN, alone and with a neighbouring defect"], "method": "Every value is calculated by DFT, and not measured, in our plane-wave PAW DFT code. Each is under its method's name: the screened hybrid HSE06; DD-r²SCAN, which is r²SCAN with a share of 1/ε∞ = 0.184 of unscreened exact exchange; the middle-range hybrid HISS; or plain r²SCAN, whose gap is too narrow. The cell has 156 sites, on r²SCAN's lattice, with one mean-value k-point and smooth cutoffs centred on 480 eV (HSE06 and HISS) and 510 eV (DD-r²SCAN and r²SCAN). Each charge's start came from a search of many sites, shapes and spins in r²SCAN and HSE06, on an earlier build. HSE06 relaxed those starts. To find two states that a downhill path joins, one charge's structure is then given the other charge and relaxed. Each method relaxed both states at those spins, and followed each along the line through the minima, with closed shells kept unpolarised. Lower electronic states were searched for at both minima's structures, and not at the other points. The points take a looser SCF tolerance than the default, which moved a test's energy by under 0.2 meV. Where the carrier leaves its orbital on the defect, the difference of the two curves is extended as a straight line. Levels have Kumagai and Oba's correction (Phys. Rev. B 89, 195205), and count from that method's own band edges. The ions beyond the cell are added, as a second vibration that a point charge displaces, to the relaxation energies, Huang–Rhys factors, light, barriers and cross-sections. Cross-sections follow Alkauskas, Yan and Van de Walle (Phys. Rev. B 90, 075202), on each method's anharmonic curves. All take HSE06's electron–phonon coupling with the bands within 26 meV of the edge, uncorrected for the cell's charge, and a point charge's Sommerfeld factor at HSE06's harmonic mean mass. That analysis is by our own code. There is no spin–orbit coupling, dispersion term, vibrational entropy or narrowing of the gap by vibrations.", "lab_check": {"result": "This kind missed most of the marks that were set before it was compared with measurements. Only its levels passed. The figures are HSE06's, mostly for Si, Ge and GaN, and no gate oxide or silicon nitride was checked.", "levels": "Passed in HSE06 and DD-r²SCAN, and missed in the other two. 55 of 57 were found, and missed by 0.13 eV on average (10% of the gap), and by up to 0.67. DD-r²SCAN's missed by 0.13, HISS's by 0.18 and r²SCAN's by 0.28. Differences within a host missed by 0.14 eV, which is 90% of their mean size, though those over 0.2 eV had the right sign in 93% of pairs. The only three in oxides (Ga₂O₃ and ZnO) were all about 0.4 eV too shallow (34 to 71% of their depth). HSE06's gaps of GaN and AlN are 8% too narrow, and the other hybrids' 5 to 16% too wide. Oxides' gaps may be further off.", "relaxation_energies": "Missed. 20 were too large by 0.17 eV on average (53% of the measured mean), as an offset and not a factor, and the other hybrids' were larger still. In GaN about 0.07 eV of that comes from how the measured ones are defined. Changes within a host were good to 28%, and those over 0.1 eV had the right sign in 96% of pairs. Ten phonon energies were 37% too low, largely as they leave out the ions beyond the cell.", "light": "Missed. All 16 energies were too low, by 0.45 eV on average (17%; DD-r²SCAN's missed by 12% and HISS's by 11%) and by up to 1.3 in ZnO, though changes over 0.2 eV within a host all had the right sign. Ten widths in GaN were within 11% on average, but their order was unreliable.", "cross_sections": "Missed badly. 30 of 44 got a value. The 16 that release under three times their relaxation energy were off by a median factor of 10, and by up to 10⁵. The other 14 were off by a median factor of about 6,000, and by up to 10¹⁰ or more, nearly all too low, as were all 7 at attractive centres.", "barriers": "Missed. The cross-sections' own had a value for only 11, which missed by 0.02 eV on average, or as much as their size. Of the 16 classical barriers on the curves, 8 were under 0.1 eV, and the rest were 0.12 to 2.3 eV. So a high barrier or a small cross-section here doesn't show that the real capture is slow."}, "known_error": "A random sample, of 69 levels of 25 defects, was repeated in HSE06 in a cell about twice as large, at one k-point. In gaps over 2 eV the levels moved by 0.3% of the gap on average, the relaxation energies by 1.5% of their mean and the barriers by 5% of theirs. In narrower gaps those were 1.3%, 7% and 27%, the last mostly in a few cases. Cross-sections typically moved under twofold, but at worst by over 10⁵ (in Ge). By the later, fuller set of those repeats, about one in nine distances between the minima, and one in seven Huang–Rhys factors, moved by 10% or more. Searching 26 crossings in all coordinates changed their barriers by about 20% of their mean, and lowered 5 by over 0.1 eV. In a small cell, VASP's HSE06 repeated 172 sums of the two relaxation energies to 0.3% of their mean in the wider gaps, and to 0.5% in the narrower. In one more it ended in another electronic state, and was 55% higher. A barrier that rests on an extended curve is rough. Searching 61 defects again, with three times the random moves, found a lower state at 7 of their 183 stable charges (4%).", "definitions": "Q is the mass-weighted distance along the straight line from the higher charge's minimum (x = 0) to the lower's (x = 1). A charge's relaxation energy is its energy at the other's structure above its own minimum. Its phonon energy is from the cell's curvature along Q about that minimum, and its Huang–Rhys factor counts the phonons in its relaxation. A barrier on the curves is the least classical energy at which the two states meet, with the carrier at its band's edge. Tunnelling or a crossing off the line can make a real activation energy far lower, and a repulsive centre's field adds to it. Marcus's is (released − λ)²/4λ, for the mean relaxation energy λ, where the two are within twofold. A capture is inverted if it releases more than the final charge's relaxation energy. Light's energies are vertical ones, between the level and that band's edge. They're given where they lie in the gap and both charges keep the carrier on the defect, and don't show that it glows. A width is at half height, for a Gaussian. It takes one vibration along the line for all those in the cell, and so is narrower than they would give wherever soft and stiff ones both take part. A cross-section is for direct capture by many phonons alone, into one final structure, and is the coefficient over √(3kT/m), with the density-of-states mass. It leaves out capture through excited or hydrogen-like states, other vibrations, Auger capture and light, so a real one can be far larger. The carrier is taken to be in its band, though many oxides trap holes by themselves. A host's atom between the sites, with an empty site beside it, has sometimes just swung aside by about 1 Å, with its bonds whole. A small v is a vacancy.", "notes_with_values_in_HSE06_unless_they_name_another_method": ["Some of these results are doubtful; see the notes after them."], "band_gap_eV": {"HSE06": 3.21, "DD-r²SCAN": 3.69, "HISS": 4.06, "r²SCAN": 2.36}, "level_above_valence_band_eV": {"HSE06": 2.92, "DD-r²SCAN": 3.17, "HISS": 3.3, "r²SCAN": 2.39}, "distance_between_the_minima_u½Å": {"HSE06": 2.6, "DD-r²SCAN": 2.5, "HISS": 2.37, "r²SCAN": 2.49}, "longest_move_of_an_atom_Å": {"HSE06": 0.22, "DD-r²SCAN": 0.21, "HISS": 0.2, "r²SCAN": 0.21}, "part_of_each_relaxation_energy_from_ions_beyond_the_cell_eV": 0.14, "states": [{"charge": 0, "net_spin_μB": 1, "structure_in_HSE06": "One N lies between the sites, with 3 Ga at 1.76 to 1.89 Å and 1 In at 2.21 Å. One Ga lies 0.44 Å from a 4-fold site of N, with 1 N at 1.76 Å and 4 Ga at 2.23 to 2.66 Å. One In lies on a 4-fold site of Ga, with 5 N at 2.16 to 2.21 Å.", "relaxation_energy_eV": {"HSE06": 0.6, "DD-r²SCAN": 0.61, "HISS": 0.65, "r²SCAN": 0.56}, "phonon_energy_meV": {"HSE06": 24, "DD-r²SCAN": 25, "HISS": 27, "r²SCAN": 24}, "Huang_Rhys_factor": {"HSE06": 21.0, "DD-r²SCAN": 20.0, "HISS": 20.0, "r²SCAN": 19.0}}, {"charge": -1, "net_spin_μB": 0, "structure_in_HSE06": "One N lies between the sites, with 3 Ga at 1.82 to 1.89 Å and 1 In at 2.18 Å. One Ga lies 0.30 Å from a 4-fold site of N, with 1 N at 1.82 Å and 4 Ga at 2.20 to 2.58 Å. One In lies on a 4-fold site of Ga, with 5 N at 2.16 to 2.21 Å.", "relaxation_energy_eV": {"HSE06": 0.63, "DD-r²SCAN": 0.64, "HISS": 0.69, "r²SCAN": 0.56}, "phonon_energy_meV": {"HSE06": 25, "DD-r²SCAN": 26, "HISS": 29, "r²SCAN": 25}, "Huang_Rhys_factor": {"HSE06": 21.0, "DD-r²SCAN": 21.0, "HISS": 21.0, "r²SCAN": 18.0}}], "electron_capture": {"reaction": "In_Ga–Ga_i(0) + e⁻ → In_Ga–Ga_i(-1)", "centre": "neutral", "energy_released_eV": {"HSE06": 0.29, "DD-r²SCAN": 0.52, "HISS": 0.76, "r²SCAN": -0.02}, "barrier_on_the_curves_eV": {"HSE06": 0.04, "DD-r²SCAN": 0.01, "HISS": 0.0}, "Marcus's_barrier_eV": {"HSE06": 0.04, "DD-r²SCAN": 0.0, "HISS": 0.0, "r²SCAN": 0.15}, "emitted_light_eV": {"HISS": 0.07}, "absorbed_light_that_frees_the_carrier_eV": {"HSE06": 0.9, "DD-r²SCAN": 1.14, "HISS": 1.41, "r²SCAN": 0.53}, "doubts_on_the_cross_section": "With the coupling at In_Ga–Ga_i(0) instead, HSE06 gives 5.2e-16 cm².", "direct_multiphonon_cross_section_at_300_K_cm²": {"HSE06": 1.2e-17, "DD-r²SCAN": 5.6e-17, "HISS": 6.7e-17, "r²SCAN": 8.4e-20}, "its_range_among_the_hybrids_in_decades": 0.7, "in_HSE06": {"coupling_eV_per_u½Å": 0.0031, "coupling_taken_at": "In_Ga–Ga_i(-1)", "Sommerfeld_factor_at_300_K": 1.0, "coefficient_at_300_K_cm³_per_s": 3.1e-10, "cross_section_cm²": {"150 K": 1e-17, "450 K": 1.2e-17}, "its_activation_energy_near_300_K_eV": 0.0}}, "hole_capture": {"reaction": "In_Ga–Ga_i(-1) + h⁺ → In_Ga–Ga_i(0)", "centre": "attractive", "energy_released_eV": {"HSE06": 2.92, "DD-r²SCAN": 3.17, "HISS": 3.3, "r²SCAN": 2.39}, "barrier_rests_on_an_extended_curve_in": "HSE06, DD-r²SCAN and HISS", "barrier_on_the_curves_eV": {"HSE06": "over 2.5", "DD-r²SCAN": "over 2.5", "HISS": "over 2.5"}, "Marcus's_barrier_eV": {"HSE06": 2.14, "DD-r²SCAN": "over 2.5", "HISS": "over 2.5", "r²SCAN": 1.51}, "emitted_light_eV": {"HSE06": 2.31, "DD-r²SCAN": 2.55, "HISS": 2.65, "r²SCAN": 1.83}, "its_width_at_0_K_eV": {"HSE06": 0.36, "DD-r²SCAN": 0.37, "HISS": 0.38, "r²SCAN": 0.35}, "absorbed_light_that_frees_the_carrier_eV": {"HISS": 3.99}, "doubts_on_the_cross_section": "In HSE06 the capture releases over three times its relaxation energy, where one vibration gives far too little, and other routes usually take over. An attractive centre often captures much faster through its hydrogen-like states.", "direct_multiphonon_cross_section_at_300_K_cm²": {"HSE06": "under 1e-24", "DD-r²SCAN": "under 1e-24", "HISS": "under 1e-24", "r²SCAN": "under 1e-24"}, "in_HSE06": {"coupling_eV_per_u½Å": 0.016, "coupling_taken_at": "In_Ga–Ga_i(0)", "Sommerfeld_factor_at_300_K": 12.0}}, "agreement_between_methods": {"the_level_lies": {"in the gap's upper half": "HSE06, DD-r²SCAN and HISS", "outside the gap": "r²SCAN"}, "the_lower_barrier_on_the_curves_is": {"the electron's": "HSE06, DD-r²SCAN, HISS and r²SCAN"}, "the_electron's_capture_is": {"not inverted": "HSE06, DD-r²SCAN and r²SCAN", "inverted": "HISS"}, "the_hole's_capture_is": {"inverted": "HSE06, DD-r²SCAN, HISS and r²SCAN"}, "range_of_λ_among_the_hybrids_as_percent_of_its_mean": 8}, "atoms_in_HSE06": {"orbital_that_takes_the_carrier": "By Löwdin's projections at x = 0.5 and one k-point, which can make like atoms differ, it has 28% on Ga1 (mostly p), 15% on Ga5 (mostly p), 12% on N1 (mostly p) and 10% on Ga4 (mostly p), and 4% on the half of the atoms that is furthest from the defect.", "bonds_and_near_distances_that_change_most_Å_from_0_to_-1": ["Ga3–Ga1 2.654 → 2.575", "Ga2–Ga1 2.661 → 2.583", "Ga1–Ga5 2.276 → 2.206", "N1–Ga1 1.763 → 1.822", "Ga6–N7 1.968 → 2.020", "Ga4–N6 1.952 → 1.998"], "columns": "atom | place at x = 0, in Å from the defect's middle | move to x = 1, in Å | moments at x = 0 and 1, in μB | Bader charges likewise", "nearest_atoms": ["Ga1 | 0.01 -0.53 -1.55 | 0.00 0.09 0.11 | 0.23 0.00 | 0.41 0.29", "In1 | -0.01 -0.13 1.80 | 0.00 0.01 -0.03 | 0.02 0.00 | 1.68 1.67", "N1 | 0.00 0.67 -0.25 | 0.00 0.20 0.08 | 0.12 0.00 | -1.66 -1.67", "Ga2 | -1.85 1.00 -0.42 | -0.02 0.01 0.00 | 0.01 0.00 | 1.66 1.64", "Ga3 | 1.85 1.00 -0.41 | 0.02 0.01 0.00 | 0.01 0.00 | 1.66 1.64", "N2 | 0.00 -2.25 1.39 | 0.00 -0.01 0.03 | 0.02 0.00 | -1.66 -1.67", "N3 | 1.90 0.86 1.49 | 0.04 0.00 0.00 | 0.01 0.00 | -1.67 -1.67", "N4 | -1.91 0.86 1.49 | -0.04 0.00 0.00 | 0.01 0.00 | -1.67 -1.67", "N5 | -0.01 -0.20 3.99 | 0.00 0.00 -0.01 | 0.00 0.00 | -1.67 -1.67", "Ga4 | 0.00 -0.21 -3.76 | 0.00 0.08 0.14 | 0.10 0.00 | 1.39 1.23", "Ga5 | 0.00 -2.54 -0.48 | 0.01 0.10 -0.01 | 0.17 0.00 | 1.33 1.17", "Ga6 | 0.01 3.43 -0.60 | 0.00 -0.10 0.01 | 0.00 0.00 | 1.72 1.73", "N6 | 0.01 -2.14 -4.02 | 0.00 0.05 0.04 | 0.01 0.00 | -1.68 -1.68", "N7 | 0.02 5.29 -1.24 | 0.00 -0.04 0.01 | 0.00 0.00 | -1.69 -1.69"]}, "curves_in_HSE06": {"columns": "x | Q in u½Å | the cell's energy in eV above its own minimum, of In_Ga–Ga_i(0) | of In_Ga–Ga_i(-1). Brackets mark a point that the curve leaves out, as one charge's electrons are changing their state there or before it, and a dash one that wasn't obtained.", "points": ["-2.44 | -6.36 | 2.268 | –", "-1.73 | -4.51 | 1.381 | –", "-1.14 | -2.95 | 0.601 | (1.849)", "-0.55 | -1.43 | 0.141 | 1.113", "0.00 | 0.00 | 0.000 | 0.488", "0.25 | 0.65 | 0.029 | 0.278", "0.50 | 1.30 | 0.115 | 0.125", "0.75 | 1.95 | 0.259 | 0.032", "1.00 | 2.60 | 0.461 | 0.000", "1.53 | 3.97 | 1.079 | 0.146", "2.59 | 6.73 | 3.180 | 1.421", "3.11 | 8.09 | (4.709) | 2.634"]}, "host_crystal": {"primitive_cell_Å": ["3.1839 0.0000 0.0000", "-1.5920 2.7574 0.0000", "0.0000 0.0000 5.1846"], "supercell_matrix": [[3, -1, 1], [-2, -3, 2], [1, -2, -2]], "nearest_image_Å": 12.6, "means_over_directions_in_r²SCAN": {"optical_permittivity": 5.43, "static_permittivity": 9.95, "mean_longitudinal_optical_phonon_meV": 91}, "masses_of_one_band_and_valley_in_HSE06": {"electron": {"density_of_states": 0.2, "harmonic_mean": 0.2}, "hole": {"density_of_states": 1.4, "harmonic_mean": 0.51}}}, "notes_on_the_results": {"notes_with_values_in_HSE06_unless_they_name_another_method": ["In_Ga–Ga_i(0) is never the lowest charge (a negative U), by at least 0.26 eV: +1 and -1 are equal at 3.17 eV from the valence band's edge.", "In the search for starts this pair at 0 lay above its separated parts at every Fermi level, so there it isn't bound, and would last only while they can't move.", "In r²SCAN the level lies outside the gap, so one of the two charges would give up its carrier to a band."]}, "run_times": ["HSE06 relaxation and search for lower electronic states in our DFT code, 3 runs (157 atoms): 22 to 36 s each on one H100.", "HSE06 in our DFT code: both charges' relaxations, the points of both curves, and the searches for lower electronic states (157 atoms): 161 s on one H100.", "HSE06 relaxation of the perfect supercell, and band edges in the primitive cell, in our DFT code (156 atoms): 19 s on one H200.", "HSE06 electron–phonon couplings with the band edges in our DFT code (157 atoms): 119 s on one H100.", "DD-r²SCAN in our DFT code: both charges' relaxations, the points of both curves, and the searches for lower electronic states (157 atoms): 267 s on one H100.", "DD-r²SCAN relaxation of the perfect supercell, and band edges in the primitive cell, in our DFT code (156 atoms): 17 s on one H200.", "HISS in our DFT code: both charges' relaxations, the points of both curves, and the searches for lower electronic states (157 atoms): 217 s on one H100.", "HISS relaxation of the perfect supercell, and band edges in the primitive cell, in our DFT code (156 atoms): 28 s on one H200.", "r²SCAN in our DFT code: both charges' relaxations, the points of both curves, and the searches for lower electronic states (157 atoms): 844 s on 32 vCPUs (Intel Xeon 6975P-C).", "r²SCAN relaxation of the perfect supercell, and band edges in the primitive cell, in our DFT code (156 atoms): 12 s on one H200."]}